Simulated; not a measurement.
{"formula": "AlTi2O5", "space_group": "Cmcm", "property": "band gap and magnetic moments under pressure", "method": {"name": "r²SCAN+U (U = 1.4 eV on Ti), from cells of slightly less and more volume with the shape and atoms relaxed, at 0 K", "program": "dft", "known_error": "In our tests of r²SCAN on nine mostly stiff crystals without moments, the gap's dE/d ln V was on average 1.0 eV from the measured one and its dE/dP 7 meV per GPa, though a soft crystal's error per GPa can be many times that, and those tests say nothing of a magnet's slopes."}, "notes": ["The remaining notes are on the crystal's structure and ground state.", "r²SCAN+U can choose the wrong magnetic order, or give one to a crystal that really has none.", "A U can give moments to a compound with one d electron that really has none, as it does the metal SrVO₃, and VO₂, whose ions really pair."], "caution": "Some of these results are doubtful; see the notes after them.", "values": {"gap_slope_with_pressure_meV_per_GPa": null, "gap_slope_with_log_volume_eV": null, "least_direct_gap_slope_with_log_volume_eV": -3.59, "log_moment_slope_with_log_volume": 0.4, "hydrostatic_bulk_modulus_GPa": 198}, "structure": {"cell": {"a": 3.713, "b": 9.852, "c": 9.542}, "sites": [["Al", "4c", 0, 0.1889, 0.25], ["Ti", "8f", 0, 0.1312, 0.5737], ["O", "4c", 0, 0.7397, 0.25], ["O", "8f", 0, 0.0558, 0.1165], ["O", "8f", 0, 0.3128, 0.085]], "relaxed_in": "r²SCAN+U (U = 1.4 eV on Ti)", "starting_structure": "a calculated one from the Alexandria database"}, "ground_state": {"method": "r²SCAN+U", "program": "dft", "energy_above_hull_meV_per_atom": 37, "band_gap_eV": 0.19, "magnetic_order": "ferromagnetic", "kind_of_order_is_decided_in_this_method": false}, "notes_on_the_results": {"notes": ["With 1% less and more volume (steps of 0.01 in ln V), and the shape and atoms relaxed, in the same magnetic order, the pressure changes by +2.02 and −1.94 GPa, which is a bulk modulus of 198 GPa. Each 1% of volume changes a by 0.23%, b by 0.31% and c by 0.47%.", "The r²SCAN+U gap changes by −11 meV when squeezed and by −6 meV when stretched. Those make no single slope. The squeezed side alone gives a dE/d ln V of 1.12 eV and the stretched side −0.64, and neither counts as a result.", "The least direct gap changes by +36 meV when squeezed and by −35 meV when stretched, so its dE/d ln V is −3.59 eV and its dE/dP is 18.1 meV per GPa.", "The integral of the spin density's size, which is 0.15 μB per atom, changes by −0.39% when squeezed and by +0.40% when stretched, so d ln m/d ln V is 0.40. The net moment doesn't change.", "The remaining notes are on the crystal's structure and ground state.", "The magnetic order is undecided, since the lowest states are too close to rank with confidence."]}, "run_times": {"this_property": ["r²SCAN+U relaxation in a fixed cell, 8 runs (16 atoms, 240 k-points, spin-polarised): from 12 s (2 steps) to 38 s (5 steps) on 16 vCPUs (AMD EPYC), summing to 2.6 min.", "r²SCAN+U single point with band energies, 3 runs (16 atoms, 240 k-points, bands at 125 k-points, spin-polarised): 15 to 21 s each on 16 vCPUs (AMD EPYC), summing to 54 s.", "Together these used 56 vCPU-minutes."]}}